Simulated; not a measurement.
{"formula": "CuGaTe2", "space_group": "I-42d", "property": "the elastic constants, and the bulk, shear and Young's moduli, in a hybrid", "method": {"name": "small strains in a hybrid, starting from the crystal as relaxed in B3LYP", "program": "dft", "run_in": "B3LYP", "as_run": ["The DFT code strained the relaxed crystal in B3LYP. Its stresses are corrected for a coarse k-mesh by runs of r²SCAN."], "in_general": "The crystal is strained slightly along each independent direction, in the hybrid that relaxed it and its own magnetic order. Each cell's atoms are relaxed on a coarse k-mesh, and r²SCAN's change of stress on a fine one corrects for that, except in a magnetic or correlated insulator, or where a strain nearly closes r²SCAN's gap. The moduli are Hill's means at 0 K. The DFT code relaxes the crystal and each strained cell's atoms, and gives the stresses. Our own scripts combine them and fit the constants.", "caveats": ["Those differ slightly, which adds to the error of any difference between the runs, and can by itself fail a check."]}, "notes": ["The DFT code strained the relaxed crystal in B3LYP. Its stresses are corrected for a coarse k-mesh by runs of r²SCAN."], "structure": {"cell": {"a": 6.178, "c": 12.257}, "sites": [["Cu", "4a", 0, 0, 0], ["Ga", "4b", 0, 0, 0.5], ["Te", "8d", 0.2453, 0.25, 0.125]], "relaxed_in": "B3LYP", "starting_structure": "a calculated one from the Materials Project"}, "values": {"bulk_modulus_in_GPa": 43, "shear_modulus_in_GPa": 26, "Young's_modulus_in_GPa": 64}, "notes_on_the_results": {"notes": ["Elastic constants in GPa (atoms relaxed under strains of about 1%, x along a and y in the plane of a and b): C₁₁ = 65.9, C₁₂ = 31.5, C₁₃ = 32.4, C₃₃ = 66.7, C₄₄ = 34.1, C₆₆ = 33.6.", "A polycrystal, by Hill's mean: bulk modulus 43.5 GPa, shear modulus 25.7 GPa, Young's modulus 64.5 GPa, Poisson's ratio 0.25.", "Held at the hybrid's lattice and not its own, and with its atoms relaxed, r²SCAN gives a bulk modulus of 38.6 GPa and a shear modulus of 26.1 GPa."]}, "run_times": {"this_calculation": ["r²SCAN relaxation in a fixed cell for the elastic constants, 5 runs (8 atoms, 11×11×11 k-mesh): from 1.8 min (3 steps) to 6.0 min (5 steps) on 16 vCPUs, summing to 16 min.", "B3LYP relaxation in a fixed cell for the elastic constants, 4 runs (8 atoms, 32 k-points): from 22 s (3 steps) to 57 s (4 steps) on 16 vCPUs, summing to 2.3 min.", "r²SCAN single point for the elastic constants, 4 runs (8 atoms, 32 k-points): 6 to 7 s each on 4 vCPUs (AMD EPYC), summing to 26 s.", "r²SCAN single point for the elastic constants, 4 runs (8 atoms, 11×11×11 k-mesh): 44 to 90 s each on 16 vCPUs (Intel Xeon), summing to 4.0 min.", "Together these used 5.9 vCPU-hours."]}}